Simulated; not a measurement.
{"formula": "Sr2Co(OH)6", "space_group": "P2_1/c", "property": "effective masses", "method": {"name": "r²SCAN+U without spin–orbit coupling or phonons, as the bare bands' conductivity masses, averaged over each edge's carriers at 300 K", "program": "The DFT code and BoltzTraP2 26.3.1"}, "notes": ["A carrier's mass is the harmonic mean over directions.", "The distance to the next band is the least at one k-point, among the states within 0.1 eV of the edge.", "The moments are held in their order, which a real crystal may have lost at 300 K. Another order, even of nearly the same energy, can halve or double a heavy mass.", "Values are capped at 50 mₑ. A heavier mass is only rough, and the interpolation's noise can make it far too light.", "These masses can depend strongly on the U, and with the same U two codes differed by a quarter in one of our tests. Real carriers in such a crystal may hop as small polarons, which are left out.", "Coordinates of k are in the reciprocal axes of the conventional cell.", "The remaining notes are on the crystal's structure and ground state.", "In our tests on oxides, the gap in r²SCAN with a U missed measured ones by 0.5 eV on average, and was about as often too wide as too narrow.", "r²SCAN+U can choose the wrong magnetic order, or give one to a crystal that really has none."], "caution": "Some of these results are doubtful; see the notes after them.", "structure": {"cell": {"a": 5.726, "b": 6.175, "c": 9.884, "beta": 125.07}, "sites": [["Sr", "4e", 0.2804, 0.0743, 0.7472], ["Co", "2a", 0, 0, 0], ["O", "4e", 0.1438, 0.0295, 0.2494], ["O", "4e", 0.2209, 0.7158, 0.0489], ["O", "4e", 0.3726, 0.2047, 0.0524], ["H", "4e", 0.2993, 0.5722, 0.8128], ["H", "4e", 0.2768, 0.1854, 0.4672], ["H", "4e", 0.3066, 0.7111, -0.0114]], "relaxed_in": "r²SCAN+U (U = 2.3 eV on Co)", "starting_structure": "a measured one from the Crystallography Open Database"}, "values": {"electron_mass_mₑ": "over 50", "electron_masses_by_direction_mₑ": {"along b": 27, "at 20° from the normal to the bc plane": "over 50", "along [10−1]": "over 50"}, "electron_density_of_states_mass_mₑ": 17, "effective_density_of_conduction_states_at_300_K_per_cm3": 1.8e+21, "conduction_bottom_at": "zone-boundary point k = (0.5, 0, 0)", "distance_to_the_next_conduction_band_of_its_spin_eV": 0.2, "hole_mass_mₑ": 10, "hole_masses_by_direction_mₑ": {"at 10° from the normal to the bc plane": 7.8, "along b": 10, "at 10° from c": 14}, "hole_density_of_states_mass_mₑ": 10, "effective_density_of_valence_states_at_300_K_per_cm3": 8.1e+20, "valence_top_at": "Γ", "distance_to_the_next_valence_band_of_its_spin_eV": 0.03}, "ground_state": {"method": "r²SCAN+U", "program": "dft", "energy_above_hull_meV_per_atom": 0, "magnetic_order": "antiferromagnetic"}, "notes_on_the_results": {"notes": ["Electrons, whose edge lies at the zone-boundary point k = (0.5, 0, 0): 27.2 mₑ along b, 140 at 20° from the normal to the bc plane and 150 along [10−1], with a harmonic mean of 59. Their density-of-states mass, with all bands and valleys, is 17.2 mₑ. At the edge's own wavevector, the next band of its spin lies 1.09 eV higher. Among the states within 0.1 eV of the edge, that vertical distance falls to about 0.20 eV.", "HSE06 puts the conduction bottom at Γ, so the electrons' masses may differ from these."], "on_the_method": {"known_error": "We have no test on magnets or on bands as narrow as its electrons' and holes', whose masses depend strongly on the functional and the U, and whose real carriers often hop as small polarons."}}, "run_times": {"this_property": ["r²SCAN+U single point with band energies, 5 runs (30 atoms, 140 k-points, spin-polarised): from 39 s (bands at 101 k-points) to 87 s (bands at 320 k-points) on 16 vCPUs (AMD EPYC), summing to 5.7 min.", "BoltzTraP2, band interpolation and Boltzmann transport (30 atoms, 10 bands, 635 irreducible k-points): 14 s on 4 vCPUs (Intel Xeon).", "Together these used 92 vCPU-minutes."]}}